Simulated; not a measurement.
{"formula": "Bi4V2O11", "space_group": "Cm", "property": "elastic stiffness", "method": {"name": "r²SCAN, from the stresses under strains of about 1% with the atoms relaxed, at 0 K", "program": "dft", "known_error": "In our tests of r²SCAN on semiconductors and insulators without moments, the bulk modulus was typically 6% from the measured one (167 crystals), and the shear modulus 4%, mostly too high (57)."}, "notes": ["The constants are the independent ones, in Voigt's notation, with x along a and y in the plane of a and b.", "The first three moduli are a polycrystal's, as Hill's means of Reuss's and Voigt's bounds, and they give the sound speeds and the Debye temperature. The hydrostatic bulk modulus is a single crystal's, in the limit of zero pressure. The minimum conductivity is Cahill's estimate of what vibrations alone would carry in the same solid fully disordered, at high temperature, and isn't the crystal's.", "An elastically stable crystal can still have unstable vibrations.", "The values leave out spin–orbit coupling.", "The remaining notes are on the crystal's structure and ground state.", "With spin–orbit coupling a gap in r²SCAN is usually too narrow, so it needn't be nearer the real one than the gap without."], "caution": "The crystal's structure or ground state is in some doubt; see the notes after the results.", "structure": {"cell": {"a": 5.679, "b": 15.155, "c": 5.63, "beta": 92.2}, "sites": [["Bi", "4b", 0, 0.1612, 0], ["Bi", "4b", 0.0707, 0.3237, 0.4774], ["V", "2a", 0.0725, 0, 0.5127], ["V", "2a", 0.5022, 0, 0.9422], ["O", "2a", 0.2795, 0, 0.1187], ["O", "2a", 0.3732, 0, 0.6434], ["O", "2a", 0.9185, 0, 0.7547], ["O", "4b", 0.132, 0.3988, 0.9979], ["O", "4b", 0.3007, 0.2471, 0.2247], ["O", "4b", 0.3203, 0.2502, 0.7071], ["O", "4b", 0.4915, 0.4024, 0.3818]], "relaxed_in": "r²SCAN", "starting_structure": "a calculated one from the Materials Project"}, "values": {"bulk_modulus_GPa": 51.4, "shear_modulus_GPa": 29.6, "young_modulus_GPa": 74.5, "poisson_ratio": 0.26, "elastically_stable": true, "elastic_constants_GPa": {"C11": 95.0, "C12": 43.4, "C13": 27.2, "C22": 83.5, "C23": 37.2, "C33": 93.1, "C44": 21.2, "C55": 41.2, "C66": 47.1, "C15": 13.0, "C25": 3.4, "C35": 24.5, "C46": -9.9}, "density_g_per_cm3": 7.64, "hydrostatic_bulk_modulus_GPa": 48.7, "bulk_modulus_bounds_GPa": [48.7, 54.1], "shear_modulus_bounds_GPa": [26.4, 32.8], "universal_anisotropy_index": 1.3, "bulk_over_shear_modulus": 1.74, "young_moduli_along_x_y_z_GPa": [69.3, 54.3, 63.6], "linear_compressibilities_along_x_y_z_per_TPa": [6.88, 4.76, 8.9], "longitudinal_sound_speed_km_per_s": 3.45, "transverse_sound_speed_km_per_s": 1.97, "mean_sound_speed_km_per_s": 2.19, "debye_temperature_K": 269, "minimum_lattice_thermal_conductivity_W_per_m_K": 0.7}, "ground_state": {"method": "r²SCAN", "program": "dft", "energy_above_hull_meV_per_atom": 17, "magnetic_order": "none"}, "notes_on_the_results": {"notes": ["The remaining notes are on the crystal's structure and ground state.", "The crystal's relaxation began in space group P1 with 17 atoms in the primitive cell, and ended within 0.03 Å of the higher symmetry of space group Cm.", "Started from a learned potential's guess instead, DFT relaxes the crystal into another form, with space group P-1 and 14.68 Å³ per atom, which is 6 meV per atom lower.", "Such an estimate is often off by about 10 meV per atom. The estimate rests on a structure that a learned potential relaxed, and DFT didn't.", "Another structure of this formula, one from the Materials Project in space group P2_1/c, lies 11 meV per atom below the crystal.", "Without spin–orbit coupling, a wide gap in r²SCAN of an oxide of Bi is typically within about 10% of the measured edge of absorption."]}, "run_times": {"this_property": ["r²SCAN relaxation in a fixed cell for the elastic constants, 13 runs (17 atoms, 90 k-points): from 13 s (1 step) to 64 s (8 steps) on 16 vCPUs, summing to 9.8 min."]}}